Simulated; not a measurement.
{"formula": "La2HfN2S2", "space_group": "I4/mmm", "property": "spin–orbit splittings at the band edges", "method": {"name": "r²SCAN with spin–orbit coupling", "program": "dft", "known_error": "In our tests on 11 semiconductors with no atom heavier than tellurium, r²SCAN's split-off energies were typically 5% under the measured ones (in Carrier and Wei, arXiv:cond-mat/0403409), while its gaps are usually too narrow, and its spin splittings have had only one test against measurement (Sakano et al., arXiv:1205.3005)."}, "notes": ["The bands, and so the gap, were made self-consistent with spin–orbit coupling, with no atom moved.", "The crystal has an inversion, which with time reversal keeps every level twofold, so no band's spins are split.", "Coordinates of k are in the reciprocal axes of the conventional cell.", "The remaining notes are on the crystal's structure and ground state.", "The gap in r²SCAN is typically 20 to 30% too narrow, by our tests.", "With spin–orbit coupling a gap in r²SCAN is usually too narrow, so it needn't be nearer the real one than the gap without."], "values": {"r²SCAN_gap_without_the_coupling_eV": 1.16, "r²SCAN_gap_with_the_coupling_eV": 1.01, "valence_top_at": "Γ", "conduction_bottom_at": "zone-boundary point k = (0, 0, 1)", "valence_spin_splitting_meV": 0, "valence_spin_splitting_coefficient_α_eV_Å": 0, "conduction_spin_splitting_meV": 0, "conduction_spin_splitting_coefficient_α_eV_Å": 0}, "structure": {"cell": {"a": 4.246, "c": 14.727}, "sites": [["La", "4e", 0, 0, 0.381], ["Hf", "2a", 0, 0, 0], ["N", "4c", 0, 0.5, 0], ["S", "4e", 0, 0, 0.1766]], "relaxed_in": "r²SCAN", "starting_structure": "a calculated one from the Alexandria database"}, "ground_state": {"method": "r²SCAN", "program": "dft", "energy_above_hull_meV_per_atom": 12, "magnetic_order": "none"}, "notes_on_the_results": {"notes": ["Without the coupling, neither edge is a threefold level that lies clear of the other bands, so no split-off energy is given."]}, "run_times": {"this_property": ["r²SCAN+SOC single point with band energies (7 atoms, 64 k-points, with a search for the band edges over many further k-points): 9 s on 16 vCPUs (AMD EPYC)."]}}